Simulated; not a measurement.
{"material": "amorphous HfAl₂O₅", "defect": "Cu in place of Hf", "method": "These results are calculated by density functional theory, in the hybrid HSE06 unless a key names another functional. The film is modelled by 6 periodic cells, with no surface, which were chosen from 8 for a low energy and a wide gap. First the learned potential PET-MAD-S 1.6 quenched them from the melt at about 70 K/ps, with springs to keep hot anions from pairing. r²SCAN then aged each by keeping whichever of over 100 local disturbances lowered it, and r²SCAN+rVV10 relaxed it to zero stress. Plain r²SCAN then relaxed its atoms once more. Each site is a random Hf atom of a cell. The film only relaxes about the defect, and isn't melted or annealed with it, so an impurity that was there during growth may be bonded otherwise. Our plane-wave PAW DFT code relaxed each charge at fixed volume and spin, first in r²SCAN (500 eV) from distorted starts and from the neighbouring charges' structures, and then in HSE06 (450 eV) from the best of those, at the k-point (¼, ¼, ¼), with Γ too for the band edges. Spin–orbit coupling and zero-point motion are left out. Charged cells have Kumagai and Oba's correction, and vertical levels that of Gake et al., both in our own code, with the film's dielectric constants from perturbation theory in r²SCAN, at Γ in one to three of its cells.", "known_error": "In our tests, mostly on vacancies, H and main-group guests in oxides and nitrides, a site's thermodynamic level in HSE06 moved by 0.05 eV in VASP at the same structures (root mean square), by 0.2 in a cell four times as large, and by 0.2 with 60% more starts, which moved a mean of six sites by 0.1. Most hardly moved, and a few by 1 eV or more. Those starts moved HSE06's vertical levels by 0.4 eV, and formation energies in both HSE06 and r²SCAN by 0.2, apart from two sites in Si₃N₄. Where we compared them, HSE06's gaps of such cells lay from about 1.5 eV under measured ones (SiO₂ and AlN) to about 1 over (Nb₂O₅), so whether a level near an edge is in a real film's gap isn't settled.", "check_against_measurements": "In HSE06, eleven vertical levels in amorphous oxides were 0.9 eV from measured absorption, photoemission and detrapping energies (root mean square), which misses our bar of 0.6, though an absorption also has the attraction that these leave out. The error in a change was 1.2 eV, against 2.1 for predicting none. HSE06's thermodynamic levels in two silicate glasses failed against redox potentials in melts: under 80% of pairs were in order, and changes were worse than predicting none. A melt compensates each charge and these cells don't, and the errors follow the defect's charge, by about 1 eV for each unit.", "definitions": "A level is the Fermi level at which two relaxed charges are equal in energy, whatever barrier lies between them. A vertical level keeps the atoms of its first charge, and has no attraction between electron and hole. Each method's edges are its own highest filled and lowest empty levels of the same cell with nothing added. They can be tail states, and they and the film's own traps can lie on the miscoordinated atoms that a fast quench leaves. U is the level at which a charge gains an electron less that at which it loses one. It is given only at sites where every carrier is on or beside the defect, and the spin on the Cu changes in both steps with no bond between anions made or broken, so its mean needn't be the difference of the mean levels. A carrier counts as spread if under about half of it lies in a sphere of 15 atoms' volume. So small a cell can't hold a shallow, hydrogen-like state. A state with no unpaired electron is spin-restricted. Each method has its own state of each charge, which is the lowest that it found, except that one with a spread carrier has to be 0.7 eV lower to count, and one with a carrier trapped elsewhere 0.5 eV. Charges that weren't tried can be lower, as the film itself can trap further carriers. A bond is any contact within 0.45 Å of the covalent radii's sum that no third atom bridges at over 80°. Formation energies have the Fermi level at the method's own valence edge, and exchange atoms with fcc Cu and hcp Hf. They leave out what the glass itself gained, where undoing the defect shows a gain. If the Cu held all the change, its formal valence would be the charge plus 4. An atom's spin or share is that in its Voronoi cell.", "charges_tried": ["0", "−1", "−2", "−3"], "site": "6 of 6", "place_angstrom": [10.23, 8.89, 2.64], "bonds_of_the_Hf_that_was_there_in_r2scan": "O at 2.02, O at 2.07, O at 2.07, O at 2.10, O at 2.13, O at 2.17 Å", "the_host_cells_atoms_by_number_of_bonds_in_r2scan": {"Al": {"4": 12, "5": 16}, "Hf": {"5": 1, "6": 6, "7": 6, "8": 1}, "O": {"2": 1, "3": 59, "4": 10}}, "structure_before_relaxing_made_from_the_r2scan_host": {"lattice_angstrom": [[10.791, 0.1, -0.042], [0.098, 10.955, 0.252], [-0.041, 0.252, 10.757]], "positions_angstrom": {"Al1": [6.26, 1.24, 0.0], "Al2": [2.2, 8.17, 2.0], "Al3": [8.25, 2.68, 8.55], "Al4": [1.73, 4.39, 8.65], "Al5": [5.03, 7.85, 1.93], "Al6": [6.22, 3.87, 6.17], "Al7": [8.32, 8.06, 10.44], "Al8": [5.21, 2.36, 2.54], "Al9": [2.79, 6.66, 9.93], "Al10": [5.79, 10.55, 2.61], "Al11": [7.37, 8.32, 4.0], "Al12": [9.44, 3.88, 0.47], "Al13": [7.8, 1.38, 5.52], "Al14": [8.97, 5.98, 2.09], "Al15": [10.79, 7.15, 8.44], "Al16": [3.87, 10.4, 11.01], "Al17": [1.21, 5.73, 1.28], "Al18": [8.58, 11.52, 2.58], "Al19": [5.78, 8.23, 9.68], "Al20": [8.44, 5.61, 4.8], "Al21": [10.71, 4.69, 6.47], "Al22": [3.26, 4.06, 3.18], "Al23": [4.01, 8.1, 4.74], "Al24": [6.09, 8.08, 6.47], "Al25": [4.8, 5.66, 8.22], "Al26": [1.66, 9.48, 9.8], "Al27": [0.92, 7.46, 5.62], "Al28": [5.47, 5.59, 3.84], "Hf29": [9.37, 9.44, 5.95], "Hf30": [7.17, 10.64, 8.34], "Hf31": [10.33, 0.57, 7.71], "Hf32": [10.05, 2.88, 3.55], "Hf33": [2.32, 0.38, 2.7], "Hf34": [3.43, 1.25, 8.37], "Hf35": [2.83, 5.14, 5.9], "Hf36": [5.97, 4.76, 0.58], "Hf37": [10.67, 1.09, 0.13], "Hf38": [4.91, 0.54, 5.57], "Hf39": [1.71, 1.91, 5.59], "Hf40": [2.41, 3.09, 0.57], "Hf41": [7.77, 5.65, 8.47], "O42": [0.86, 5.72, 5.5], "O43": [2.72, 6.77, 0.94], "O44": [7.21, 1.45, 9.35], "O45": [5.57, 7.2, 4.8], "O46": [9.09, 5.53, 6.43], "O47": [10.81, 8.14, 6.98], "O48": [5.6, 0.9, 3.52], "O49": [2.68, 7.49, 5.71], "O50": [5.9, 4.79, 9.34], "O51": [7.29, 10.73, 6.12], "O52": [8.58, 4.13, 9.64], "O53": [1.34, 9.62, 2.91], "O54": [8.56, 1.6, 7.09], "O55": [5.67, 6.25, 2.12], "O56": [6.11, 2.66, 1.03], "O57": [10.48, 11.08, 5.95], "O58": [9.45, 4.78, 3.56], "O59": [13.15, 9.38, 0.61], "O60": [-0.23, 8.3, 4.61], "O61": [5.24, 0.49, 7.6], "O62": [3.12, 10.33, 9.27], "O63": [6.23, 6.52, 7.42], "O64": [3.43, 2.3, 2.33], "O65": [1.74, 5.21, 10.32], "O66": [4.63, 0.95, 10.21], "O67": [6.18, 8.89, 2.85], "O68": [10.48, 3.11, 5.49], "O69": [4.88, 9.38, 5.66], "O70": [2.99, 0.43, 4.6], "O71": [7.94, 4.74, 1.31], "O72": [0.72, 7.22, 2.28], "O73": [6.04, 8.93, 8.05], "O74": [3.65, 8.19, 3.02], "O75": [0.9, 1.64, 3.52], "O76": [6.84, 4.92, 4.86], "O77": [8.54, 1.55, 3.9], "O78": [2.66, 2.94, 9.29], "O79": [6.27, 2.23, 5.59], "O80": [9.27, 2.2, 1.54], "O81": [0.21, 5.32, 8.19], "O82": [8.55, 9.76, 3.69], "O83": [9.18, 7.19, 9.13], "O84": [7.08, 11.22, 1.61], "O85": [5.12, 3.91, 3.25], "O86": [10.29, 5.37, 1.04], "O87": [3.62, 1.88, 6.47], "O88": [7.38, 3.86, 7.48], "O89": [9.89, 10.69, 1.68], "O90": [5.02, 8.71, 0.38], "O91": [1.57, 3.71, 6.96], "O92": [3.66, 5.63, 4.08], "O93": [1.4, 7.78, 9.37], "O94": [8.26, 6.88, 3.54], "O95": [2.59, 3.49, 4.71], "O96": [9.1, 9.95, 7.92], "O97": [0.3, 10.55, 9.79], "O98": [7.71, 8.2, 5.74], "O99": [4.42, 7.06, 9.39], "O100": [9.05, 7.74, 1.29], "O101": [0.27, 3.23, 10.95], "O102": [1.8, 1.01, 0.75], "O103": [1.81, 4.34, 2.19], "O104": [6.94, 6.92, 10.24], "O105": [2.96, 5.63, 8.12], "O106": [7.37, 9.47, 10.03], "O107": [9.83, 1.94, 9.12], "O108": [1.49, 0.99, 7.46], "O109": [4.17, 10.64, 2.01], "O110": [4.07, 4.28, 0.65], "O111": [4.7, 4.6, 6.67], "Cu112": [10.23, 8.89, 2.64]}}, "gap_in_hse06_ev": 5.51, "gap_in_r2scan_ev": 4.44, "levels": [{"charges": "0/−1", "above_valence_edge_in_hse06_ev": 0.8, "below_conduction_edge_in_hse06_ev": 4.71, "above_valence_edge_in_r2scan_ev": 0.09, "notes_on_hse06": ["Here a carrier lies mainly on the film's atoms beyond the defect's first neighbours at charge 0, in a trap that the film has anyway or that the defect made."]}, {"charges": "−1/−2", "above_valence_edge_in_hse06_ev": 1.51, "below_conduction_edge_in_hse06_ev": 4.0, "above_valence_edge_in_r2scan_ev": 1.21}, {"charges": "−2/−3", "above_valence_edge_in_hse06_ev": 3.53, "below_conduction_edge_in_hse06_ev": 1.98, "above_valence_edge_in_r2scan_ev": 2.63}], "vertical_levels": [{"from_charge": "−1", "to_charge": "−2", "above_valence_edge_in_hse06_ev": 2.83, "below_conduction_edge_in_hse06_ev": 2.68}, {"from_charge": "−2", "to_charge": "−1", "above_valence_edge_in_hse06_ev": 0.19, "below_conduction_edge_in_hse06_ev": 5.32}, {"from_charge": "−2", "to_charge": "−3", "above_valence_edge_in_hse06_ev": 5.63, "below_conduction_edge_in_hse06_ev": -0.12, "notes_on_hse06": ["Here it lies within the conduction band."]}, {"from_charge": "−3", "to_charge": "−2", "above_valence_edge_in_hse06_ev": 0.75, "below_conduction_edge_in_hse06_ev": 4.76}], "u_by_charge_in_hse06_ev": {"−2": 2.02}, "states_in_hse06": [{"charge": "0", "unpaired_electrons": 1, "carriers": "some trapped elsewhere in the film", "lowest_of_the_charges_tried_at_fermi_levels": "below 0.80 eV", "formation_energy_in_r2scan_ev": 10.99, "bonds_of_the_added_Cu": "O at 1.75, O at 1.79, O at 1.81, O at 1.83 Å", "atoms_with_most_spin": [{"atom": "O110", "spin": 0.81, "from_the_added_atom_angstrom": 7.4, "bonds": "Hf at 2.14, Hf at 2.15 Å"}, {"atom": "O65", "spin": 0.1, "from_the_added_atom_angstrom": 6.6, "bonds": "Al at 1.76, Al at 1.81, Hf at 2.09 Å"}], "other_minima": [{"uncorrected_energy_over_this_in_hse06_ev": 0.16, "unpaired_electrons": 1}, {"uncorrected_energy_over_this_in_hse06_ev": 0.4, "unpaired_electrons": 3}, {"uncorrected_energy_over_this_in_hse06_ev": 0.51, "unpaired_electrons": 3}, {"uncorrected_energy_over_this_in_hse06_ev": 0.64, "unpaired_electrons": 1}], "unpaired_electrons_tried_in_either_method": [1, 3], "starts": {"HSE06": 6, "r²SCAN": 26}, "largest_force_ev_per_angstrom": 0.044, "relaxed_positions_of_atoms_that_moved_over_0.15_angstrom": {"Al2": [2.11, 8.19, 2.17], "Al4": [1.88, 4.41, 8.54], "Al9": [2.67, 6.75, 10.01], "Al11": [7.7, 8.43, 3.79], "Al17": [1.17, 5.76, 1.82], "Al18": [8.57, 11.67, 2.55], "Al27": [0.87, 7.31, 4.95], "Hf29": [9.37, 9.33, 6.14], "Hf36": [6.14, 4.89, 0.53], "O42": [0.82, 5.61, 5.39], "O43": [2.36, 6.8, 0.99], "O45": [5.38, 7.1, 4.93], "O47": [10.75, 7.97, 6.75], "O49": [2.55, 7.47, 5.51], "O53": [1.37, 9.65, 3.07], "O57": [10.34, 11.04, 5.99], "O60": [-0.41, 8.47, 4.53], "O65": [2.05, 5.11, 10.2], "O72": [1.06, 7.01, 3.07], "O82": [8.59, 9.97, 3.56], "O86": [10.38, 5.39, 1.19], "O89": [10.03, 10.9, 1.85], "O98": [7.68, 8.25, 5.58], "O105": [2.98, 5.71, 7.92], "Cu112": [10.35, 9.71, 3.15]}}, {"charge": "−1", "unpaired_electrons": 0, "carriers": "on or beside the defect", "lowest_of_the_charges_tried_at_fermi_levels": "above 0.80 eV and below 1.51 eV", "formation_energy_in_r2scan_ev": 11.08, "correction_included_in_hse06_ev": 0.28, "bonds_of_the_added_Cu": "O at 1.75, O at 1.80, O at 1.80, O at 1.83 Å", "other_minima": [{"uncorrected_energy_over_this_in_hse06_ev": 0.74, "unpaired_electrons": 2}], "unpaired_electrons_tried_in_either_method": [0, 2], "starts": {"HSE06": 2, "r²SCAN": 22}, "largest_force_ev_per_angstrom": 0.022, "relaxed_positions_of_atoms_that_moved_over_0.15_angstrom": {"Al2": [2.09, 8.21, 2.18], "Al4": [1.89, 4.42, 8.49], "Al9": [2.64, 6.76, 10.07], "Al11": [7.72, 8.42, 3.77], "Al13": [8.06, 1.2, 5.55], "Al14": [8.88, 6.12, 2.02], "Al17": [1.09, 5.78, 1.89], "Al18": [8.57, 11.66, 2.52], "Al22": [3.39, 4.09, 3.0], "Al27": [0.86, 7.34, 4.99], "Hf29": [9.29, 9.31, 6.17], "Hf35": [2.87, 5.21, 5.75], "Hf39": [1.86, 2.0, 5.55], "O42": [0.83, 5.62, 5.37], "O43": [2.26, 6.8, 1.02], "O45": [5.35, 7.09, 4.98], "O47": [10.73, 7.97, 6.77], "O49": [2.56, 7.49, 5.51], "O50": [5.74, 4.76, 9.38], "O53": [1.39, 9.7, 3.06], "O54": [8.46, 1.54, 7.25], "O57": [9.97, 11.17, 5.95], "O60": [-0.33, 8.61, 4.61], "O65": [2.03, 5.13, 10.12], "O70": [3.12, 0.51, 4.55], "O72": [1.01, 7.06, 3.12], "O79": [6.45, 2.13, 5.61], "O82": [8.61, 9.96, 3.54], "O85": [5.23, 3.86, 3.36], "O86": [10.32, 5.44, 1.19], "O89": [10.06, 10.91, 1.82], "O92": [3.66, 5.63, 3.89], "O95": [2.74, 3.5, 4.6], "O96": [9.17, 9.93, 8.1], "O98": [7.67, 8.22, 5.56], "O100": [8.87, 7.69, 1.22], "O103": [1.73, 4.2, 2.25], "O105": [2.99, 5.69, 7.81], "O108": [1.47, 0.92, 7.33], "O110": [4.03, 4.43, 1.07], "Cu112": [10.39, 9.77, 3.17]}}, {"charge": "−2", "unpaired_electrons": 1, "carriers": "on or beside the defect", "lowest_of_the_charges_tried_at_fermi_levels": "above 1.51 eV and below 3.53 eV", "formation_energy_in_r2scan_ev": 12.29, "correction_included_in_hse06_ev": 0.88, "bonds_of_the_added_Cu": "O at 1.86, O at 1.88, O at 1.92, O at 1.99 Å", "atoms_with_most_spin": [{"atom": "Cu112", "spin": 0.72}], "other_minima": [{"uncorrected_energy_over_this_in_hse06_ev": 0.28, "unpaired_electrons": 1}], "unpaired_electrons_tried_in_either_method": [1], "starts": {"HSE06": 2, "r²SCAN": 16}, "largest_force_ev_per_angstrom": 0.011, "relaxed_positions_of_atoms_that_moved_over_0.15_angstrom": {"Al2": [2.13, 8.21, 2.2], "Al4": [1.88, 4.43, 8.51], "Al9": [2.65, 6.74, 10.07], "Al11": [7.76, 8.46, 3.81], "Al17": [1.12, 5.76, 1.84], "Al22": [3.39, 4.06, 3.01], "Al27": [0.85, 7.31, 4.89], "Hf29": [9.38, 9.31, 6.14], "Hf35": [2.85, 5.22, 5.76], "Hf39": [1.83, 1.99, 5.55], "O43": [2.31, 6.8, 1.02], "O45": [5.32, 7.07, 5.01], "O47": [10.74, 8.04, 6.88], "O49": [2.52, 7.5, 5.47], "O50": [5.74, 4.76, 9.39], "O53": [1.5, 9.65, 3.14], "O54": [8.68, 1.74, 7.06], "O57": [10.34, 11.02, 5.99], "O60": [-0.55, 8.32, 4.55], "O65": [1.99, 5.13, 10.15], "O70": [3.11, 0.51, 4.57], "O72": [1.05, 7.03, 3.07], "O82": [8.5, 10.06, 3.62], "O85": [5.26, 3.86, 3.31], "O86": [10.32, 5.41, 1.19], "O89": [10.01, 10.9, 1.75], "O92": [3.66, 5.6, 3.9], "O94": [8.14, 6.79, 3.56], "O95": [2.74, 3.49, 4.62], "O96": [9.1, 10.0, 8.09], "O98": [7.65, 8.26, 5.61], "O99": [4.31, 7.02, 9.48], "O100": [8.89, 7.65, 1.27], "O103": [1.72, 4.19, 2.26], "O105": [2.97, 5.72, 7.85], "O110": [4.01, 4.41, 1.06], "Cu112": [10.38, 9.66, 3.12]}}, {"charge": "−3", "unpaired_electrons": 0, "carriers": "on or beside the defect", "lowest_of_the_charges_tried_at_fermi_levels": "above 3.53 eV", "formation_energy_in_r2scan_ev": 14.92, "correction_included_in_hse06_ev": 1.5, "bonds_of_the_added_Cu": "O at 1.82, O at 1.83, Al at 2.88 Å", "other_minima": [{"uncorrected_energy_over_this_in_hse06_ev": 0.18, "unpaired_electrons": 0}], "unpaired_electrons_tried_in_either_method": [0, 2], "starts": {"HSE06": 2, "r²SCAN": 16}, "largest_force_ev_per_angstrom": 0.026, "relaxed_positions_of_atoms_that_moved_over_0.15_angstrom": {"Al2": [2.16, 8.23, 2.28], "Al4": [1.91, 4.46, 8.48], "Al5": [5.23, 7.85, 1.97], "Al7": [8.3, 7.95, 10.3], "Al9": [2.66, 6.74, 10.09], "Al10": [6.22, 10.48, 2.8], "Al11": [7.99, 8.48, 3.8], "Al13": [8.12, 1.27, 5.54], "Al15": [10.86, 7.2, 8.25], "Al16": [3.95, 10.35, 11.16], "Al17": [1.11, 5.78, 1.85], "Al18": [8.66, 11.63, 2.65], "Al22": [3.39, 4.04, 2.99], "Al23": [3.9, 8.21, 4.69], "Al26": [1.66, 9.5, 9.98], "Al27": [0.7, 7.46, 4.85], "Hf29": [9.27, 9.34, 6.12], "Hf32": [10.24, 2.95, 3.5], "Hf33": [2.48, 0.34, 2.73], "Hf35": [2.83, 5.33, 5.69], "Hf39": [1.89, 2.03, 5.55], "O42": [0.79, 5.72, 5.35], "O43": [2.27, 6.83, 1.01], "O45": [5.19, 7.04, 5.07], "O47": [10.8, 8.13, 6.76], "O49": [2.45, 7.54, 5.4], "O50": [5.71, 4.72, 9.37], "O51": [7.36, 10.73, 6.34], "O53": [1.8, 9.58, 3.41], "O54": [8.75, 1.83, 7.1], "O57": [10.05, 11.14, 5.97], "O59": [13.15, 9.45, 0.82], "O60": [-0.88, 8.33, 4.46], "O62": [3.13, 10.25, 9.41], "O65": [2.01, 5.13, 10.12], "O67": [6.43, 8.74, 2.85], "O70": [3.19, 0.61, 4.59], "O72": [0.96, 7.08, 3.05], "O74": [3.81, 8.1, 2.93], "O75": [1.02, 1.59, 3.59], "O77": [8.67, 1.76, 3.89], "O79": [6.47, 2.14, 5.65], "O80": [9.4, 2.34, 1.52], "O82": [8.06, 10.27, 3.69], "O83": [9.2, 7.18, 8.96], "O84": [7.2, 11.33, 1.56], "O85": [5.24, 3.83, 3.34], "O89": [10.06, 10.88, 1.85], "O91": [1.67, 3.77, 6.85], "O92": [3.64, 5.61, 3.82], "O94": [8.12, 6.76, 3.49], "O95": [2.71, 3.55, 4.61], "O96": [9.12, 9.99, 8.14], "O98": [7.61, 8.22, 5.6], "O99": [4.31, 6.98, 9.48], "O100": [8.96, 7.52, 1.14], "O101": [0.33, 3.29, 10.83], "O103": [1.7, 4.18, 2.24], "O104": [6.92, 6.82, 10.11], "O105": [2.99, 5.75, 7.79], "O107": [9.72, 1.85, 9.25], "O109": [4.46, 10.59, 2.1], "O110": [4.0, 4.41, 1.05], "Cu112": [9.73, 9.11, 1.6]}}]}